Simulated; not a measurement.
{"title": "On bare monoclinic HfO₂(-111), Hacnac hands one acnac to one Hf atom, while the rest of it bonds to an O atom", "sort": "barrier of a ligand's transfer to an oxide", "process": "A model of a step in thermal atomic layer etching. Materials and reagents are varied systematically, so this pair needn't be a known or workable etch.", "equation": "O* + Hacnac → O–H* + acnac*", "notation": "A star marks what is bound to the surface. Each gas is the one written molecule, though some would condense or form dimers, as those of Al and Ga do strongly. acnac is 4-iminopent-2-en-2-olate.", "surface": "bare monoclinic HfO₂(-111). The reacting atom is one of the top Hf atoms, chosen for its low coordination. It starts with 6 O as neighbours. Only paths that hand the ligand to that atom were searched.", "series": [{"series": "On oxides, Hacnac hands one acnac to a metal atom, while the rest of it bonds to an O atom", "what_changes": "the surface", "here": "bare monoclinic HfO₂(-111)"}, {"series": "On bare monoclinic HfO₂(-111), HL hands one L to one Hf atom, while the rest of it bonds to an O atom", "what_changes": "the ligand L", "here": "acnac"}], "method": {"slab": "The slab was cut from the bulk crystal, with 3 trilayers, of which the lowest is held. Its back is bare and relaxed. For this record DFT relaxed all but the 36 held atoms of the slab's 108 (Hf₃₆O₇₂), in a periodic cell of 11.87 by 12.09 Å at 114° (1.31 nm²) that is 27.5 Å high.", "dft": "Plane-wave PAW DFT in our DFT code, with a cutoff of 540 eV (around which the plane waves fade out), the Γ point alone, Gaussian smearing of 0.02 eV and a dipole correction. Each gas is one molecule in a box, at the same cutoff. Structures were converged on r²SCAN+rVV10's own forces, to 0.03 eV/Å unless a doubt says otherwise, by our optimiser, in which a learned potential only chooses the next point. Each energy is then a single point with a search for lower electronic states, magnetic ones included. The values in HSE06-D3(BJ), rev-vdW-DF2, RPBE and ωB97M-V are such single points on r²SCAN+rVV10's structures, and not those methods' own minima or saddles. RPBE has no dispersion term, so can put a state that dispersion binds, as it does a large adsorbed molecule, far too high. VASP 6.6.1 repeated r²SCAN+rVV10's single points, with its own PAW datasets and a cutoff of 600 eV.", "search": "Paths were searched with the potential PET-MAD (PET-MAD-S 1.6, learned from r²SCAN without spin), with D3(BJ) added. From 16 choices of reacting atoms it relaxed 223 poses with the bonds half made, tried to climb from 32 of them to saddles, and drove the bonds from 20 other starts, and found 41 paths, repeats included. The choices were of these sorts: H goes to a bridging O of the same Hf atom; H goes to a bridging O that isn't bonded to that Hf atom. 6 of the lowest paths were then tried in DFT. The record gives one that runs downhill from the gas if there is one, and otherwise the lowest, preferring those without side reactions. Each saddle has a negative curvature in DFT, and was followed down on both sides. A lower path, or another reaction altogether, may exist. Any barrier between the gas and the path's start wasn't searched for in DFT.", "zero_point_terms": "They are harmonic, from the vibrations of 14 atoms at and around the reacting bonds, with all the others held. None is given for a value whose free molecule isn't wholly among those atoms.", "warnings": "The optimiser's points go through the program's interface for dynamics, which can warn of a trajectory's energy whenever the search jumps to an unrelated structure. A real change of electronic state at a given structure shows against its single point, and is then listed as a doubt."}, "known_errors": ["This sort of step hasn't been checked against measurements on surfaces.", "A search with twice the effort and another seed led DFT to a highest saddle or a product over 0.1 eV lower in 8 of 28 repeated cases (by up to 1.19 eV), and to another sort of outcome in 3. On bare oxides alone, it found a lower one in 4 of 7. A finer k-mesh changed 14 cases' energies by 0.003 eV on average (0.4% of their mean size), and by at most 0.01.", "Molecules and crystals passed our check of the changes between like cases, against measured or tabulated enthalpies, which include the vibrations that these energies lack. r²SCAN+rVV10's mean errors, with their shares of the enthalpies' mean size, were 0.17 eV (5%) for 19 sublimations of halides, 0.10 eV (9%) for 13 gaseous dimers and adducts, 0.31 eV (33%) for 9 gas reactions that each exchange two to four F for Cl (half of it from InF₃ alone) and 0.33 eV (35%) for 4 reactions that form gaseous acetylacetonates. In the first two groups its values mostly lie above the enthalpies. On r²SCAN+rVV10's structures the four shares were 4, 8, 50 and 52% in HSE06-D3(BJ); 11, 10, 39 and 46% in rev-vdW-DF2; 43, 42, 41 and 53% in RPBE; 4, 5, 35 and 24% in ωB97M-V.", "Energies are electronic ones, extrapolated to no smearing, with no zero-point, thermal or entropy terms and no spin–orbit coupling. They hold for this slab and coverage, and the slab's size wasn't varied for this case."], "doubts": ["Some of these results are doubtful; see the notes after them."], "reacting_bonds": {"site_and_mechanism": "H goes to a bridging O of the same Hf atom", "bonds_to_form": ["O110–Hf99", "H109–O106"], "bonds_to_break": ["H109–N116"], "bonds_free_to_break_or_stay": ["O106–Hf99"]}, "outcome": "One saddle was found on the path.", "values": [{"quantity": "barrier", "definition": "The energy of the saddle less that of the adsorbed complex. The path itself starts 0.29 eV above the latter, and no barrier between those two was calculated.", "eV": {"r²SCAN+rVV10": 0.4, "HSE06-D3(BJ)": 0.39, "rev-vdW-DF2": 0.41, "RPBE": 0.52, "ωB97M-V": 0.47, "r²SCAN+rVV10 in VASP": 0.39}, "agreement": "The slab's 4 methods with dispersion span 0.08 eV, or 20% of r²SCAN+rVV10's value.", "zero_point_term_to_add_eV": {"r²SCAN+rVV10": -0.13}}, {"quantity": "saddle's energy from the gas", "definition": "The energy of the saddle less that of the reactants apart. It's negative where the saddle lies below the gas's level.", "eV": {"r²SCAN+rVV10": -1.82, "HSE06-D3(BJ)": -1.81, "rev-vdW-DF2": -1.47, "RPBE": 0.15, "ωB97M-V": -1.83, "r²SCAN+rVV10 in VASP": -1.87}, "agreement": "The slab's 4 methods with dispersion agree on the sign, and span 0.36 eV, or 20% of r²SCAN+rVV10's value. RPBE, without dispersion, has the opposite sign to r²SCAN+rVV10."}, {"quantity": "reverse barrier", "definition": "The energy of the saddle less that of the path's end.", "eV": {"r²SCAN+rVV10": 0.47, "HSE06-D3(BJ)": 0.49, "rev-vdW-DF2": 0.38, "RPBE": 0.31, "ωB97M-V": 0.64, "r²SCAN+rVV10 in VASP": 0.48}, "agreement": "The slab's 4 methods with dispersion span 0.26 eV, or 55% of r²SCAN+rVV10's value.", "zero_point_term_to_add_eV": {"r²SCAN+rVV10": -0.11}}, {"quantity": "adsorption energy", "definition": "The energy of the adsorbed complex less that of the reactants apart. It's negative where the gas binds, before it reacts. Only places near the reacting sites were searched.", "eV": {"r²SCAN+rVV10": -2.22, "HSE06-D3(BJ)": -2.2, "rev-vdW-DF2": -1.87, "RPBE": -0.37, "ωB97M-V": -2.3, "r²SCAN+rVV10 in VASP": -2.26}, "agreement": "The slab's 4 methods with dispersion agree on the sign, and span 0.43 eV, or 19% of r²SCAN+rVV10's value. RPBE, without dispersion, has the same sign as r²SCAN+rVV10."}, {"quantity": "reaction energy", "definition": "The energy of the path's end less that of the reactants apart. It's negative where the step releases energy. The product is the minimum in which this path ends, and may not be the lowest.", "eV": {"r²SCAN+rVV10": -2.29, "HSE06-D3(BJ)": -2.31, "rev-vdW-DF2": -1.84, "RPBE": -0.17, "ωB97M-V": -2.47, "r²SCAN+rVV10 in VASP": -2.35}, "agreement": "The slab's 4 methods with dispersion agree on the sign, and span 0.63 eV, or 28% of r²SCAN+rVV10's value. RPBE, without dispersion, has the same sign as r²SCAN+rVV10."}, {"quantity": "reaction energy once the surface has settled", "definition": "The same equation's energy, with the surface after in the lowest form that a separate search found for the ligand on that atom. It was relaxed by DFT, at a cutoff of 570 eV throughout, and no path to it was calculated. This record's doubts don't cover that form. The surface's own O may have changed sites or bonds in it.", "eV": {"r²SCAN+rVV10": -2.6, "rev-vdW-DF2": -2.13, "RPBE": -0.53, "HSE06-D3(BJ)": -2.61, "ωB97M-V": -2.74}, "agreement": "The slab's 4 methods with dispersion agree on the sign, and span 0.61 eV, or 23% of r²SCAN+rVV10's value. RPBE, without dispersion, has the same sign as r²SCAN+rVV10."}], "rate_constants": {"about": "log₁₀ of rates in s⁻¹ over one saddle at one site, by harmonic transition-state theory. Each takes its method's energies, and r²SCAN+rVV10's quantum vibrations of the atoms that the zero-point terms cover, with those under 50 cm⁻¹ raised to that. The spread is that of the methods with dispersion. It isn't the whole error, since tunnelling, other paths, anharmonic motion and the other atoms' entropy are left out. None is given where a barrier is too low for the theory, or from a molecule that the method binds by under 3kT. They haven't been checked against measurements, and aren't rates of growth or etching.", "tables": [{"of": "From the adsorbed complex over the saddle. The molecule can desorb instead, so this doesn't rank gases by how readily they react.", "rates": [{"celsius": 150, "log10_per_second": {"r²SCAN+rVV10": 9.5, "HSE06-D3(BJ)": 9.5, "rev-vdW-DF2": 9.3, "RPBE": 8.0, "ωB97M-V": 8.6}, "spread_in_decades": 0.9}, {"celsius": 250, "log10_per_second": {"r²SCAN+rVV10": 10.1, "HSE06-D3(BJ)": 10.1, "rev-vdW-DF2": 10.0, "RPBE": 8.9, "ωB97M-V": 9.4}, "spread_in_decades": 0.7}, {"celsius": 350, "log10_per_second": {"r²SCAN+rVV10": 10.5, "HSE06-D3(BJ)": 10.6, "rev-vdW-DF2": 10.4, "RPBE": 9.5, "ωB97M-V": 9.9}, "spread_in_decades": 0.7}]}, {"of": "Backwards from the path's end over the saddle.", "rates": [{"celsius": 150, "log10_per_second": {"r²SCAN+rVV10": 8.4, "HSE06-D3(BJ)": 8.1, "rev-vdW-DF2": 9.5, "RPBE": 10.3, "ωB97M-V": 6.4}, "spread_in_decades": 3.1}, {"celsius": 250, "log10_per_second": {"r²SCAN+rVV10": 9.3, "HSE06-D3(BJ)": 9.0, "rev-vdW-DF2": 10.1, "RPBE": 10.8, "ωB97M-V": 7.6}, "spread_in_decades": 2.5}, {"celsius": 350, "log10_per_second": {"r²SCAN+rVV10": 9.8, "HSE06-D3(BJ)": 9.6, "rev-vdW-DF2": 10.6, "RPBE": 11.1, "ωB97M-V": 8.5}, "spread_in_decades": 2.1}]}]}, "states": {"about": "All of these are r²SCAN+rVV10's, unless a key names another method. An atom's number is its place in the cell, and a bonded neighbour is any atom within about 1.3 times the sum of the covalent radii, which at a saddle can be a mere contact. Energies count from the surface before the step, with any arriving gas far away. An imaginary wavenumber is from DFT's curvature along a direction that the optimiser's model gave, so its size is a lower limit. Stiff vibrations are the harmonic ones above 1300 cm⁻¹, of the atoms around the reacting bonds alone. A slab's gap and edges are those of the whole thin slab at its k-points, surface states and underside included, so they aren't the material's own. Where a molecule has no bound empty level, its LUMO is a state of its box. The dipole is the whole cell's, and is positive where its positive end is on top.", "in_order": [{"state": "the surface before the step", "is": "a minimum", "lengths_Å": {"O106–Hf99": 1.97}, "bonded_neighbours_Å": {"Hf99": "O106 1.97, O75 1.99, O96 2.11, O78 2.24, O102 2.25, O105 2.26", "O106": "Hf82 1.97, Hf99 1.97"}, "bader_charges_e": {"Hf99": 2.69, "O106": -1.25}, "gap_eV": {"r²SCAN+rVV10": 4.56, "HSE06-D3(BJ)": 5.67}, "band_edges_from_the_vacuum_eV": {"r²SCAN+rVV10": {"highest_filled": -6.86, "lowest_empty": -2.3}, "HSE06-D3(BJ)": {"highest_filled": -7.54, "lowest_empty": -1.87}}, "dipole_e_Å": 0.0}, {"state": "the arriving gas", "is": "a molecule of C₅H₉NO", "lengths_Å": {"H109–N116": 1.02}, "stiff_vibrations_per_cm": [1363, 1412, 1581, 1624, 3352, 3684], "bonded_neighbours_Å": {"H109": "N116 1.02", "O110": "C111 1.24", "N116": "H124 1.00, H109 1.02, C114 1.34"}, "bader_charges_e": {"H109": 0.51, "O110": -1.21, "N116": -1.27}, "homo_lumo_gap_eV": {"r²SCAN+rVV10": 3.9, "HSE06-D3(BJ)": 4.72}}, {"state": "the adsorbed complex", "is": "a minimum off the path, the lowest that was found with the gas whole, which may lie at another site", "energy_eV": -2.22, "lengths_Å": {"H109–N116": 1.02, "O110–Hf89": 2.2, "N116–Hf91": 2.53}, "stiff_vibrations_per_cm": [1324, 1390, 1533, 1605, 3409, 3513], "bonded_neighbours_Å": {"Hf89": "O94 2.08, O78 2.10, O80 2.11, O87 2.16, O102 2.17, O110 2.20, O68 2.20", "Hf91": "O70 2.02, O87 2.08, O103 2.09, O94 2.10, O79 2.19, O101 2.39, N116 2.53", "H109": "N116 1.02", "O110": "C111 1.27, Hf89 2.20", "N116": "H109 1.02, H124 1.02, C114 1.36, Hf91 2.53"}, "bader_charges_e": {"Hf89": 2.73, "Hf91": 2.69, "H109": 0.49, "O110": -1.28, "N116": -1.3, "sum over the atoms from the gas": 0.08}, "gap_eV": {"r²SCAN+rVV10": 2.92, "HSE06-D3(BJ)": 3.96}, "dipole_e_Å": 0.88, "other_bonds_since_the_reactants": "Hf89–O110 and Hf91–N116 formed"}, {"state": "the path's start", "is": "a minimum", "energy_eV": -1.92, "lengths_Å": {"O110–Hf99": 2.24, "H109–O106": 1.8, "H109–N116": 1.04, "O106–Hf99": 2.02}, "other_bonds_since_the_reactants": "Hf88–N116 formed"}, {"state": "the saddle", "is": "a saddle", "energy_eV": -1.82, "lengths_Å": {"O110–Hf99": 2.18, "H109–O106": 1.29, "H109–N116": 1.23, "O106–Hf99": 2.08}, "angles_deg": {"O106–Hf99–O110": 75, "N116–H109–O106": 169, "Hf99–O106–H109": 102}, "imaginary_wavenumber_per_cm": 841, "stiff_vibrations_per_cm": [1398, 1477, 1547, 1636, 3475], "bonded_neighbours_Å": {"Hf99": "O96 2.06, O106 2.08, O75 2.09, O110 2.18, O78 2.23, O102 2.27, O105 2.27", "O106": "Hf82 2.00, Hf99 2.08", "H109": "N116 1.23", "O110": "C111 1.26, Hf99 2.18", "N116": "H124 1.02, H109 1.23, C114 1.34, Hf88 2.57"}, "bader_charges_e": {"Hf99": 2.75, "O106": -1.29, "H109": 0.58, "O110": -1.26, "N116": -1.31, "sum over the atoms from the gas": 0.02}, "gap_eV": {"r²SCAN+rVV10": 3.62, "HSE06-D3(BJ)": 4.54}, "dipole_e_Å": 0.56, "other_bonds_since_the_reactants": "Hf88–N116 formed"}, {"state": "the path's end", "is": "a minimum", "energy_eV": -2.29, "lengths_Å": {"O110–Hf99": 2.2, "H109–O106": 0.96, "H109–N116": 2.66, "O106–Hf99": 2.16}, "stiff_vibrations_per_cm": [1387, 1426, 1529, 3451, 3796], "bonded_neighbours_Å": {"Hf99": "O96 2.04, O75 2.09, O106 2.16, O78 2.19, O105 2.19, O110 2.20, O102 2.28", "O106": "H109 0.96, Hf82 2.09, Hf99 2.16", "H109": "O106 0.96", "O110": "C111 1.27, Hf99 2.20", "N116": "H124 1.02, C114 1.32, Hf88 2.27"}, "bader_charges_e": {"Hf99": 2.76, "O106": -1.29, "H109": 0.61, "O110": -1.28, "N116": -1.31, "sum over the atoms from the gas": -0.05}, "gap_eV": {"r²SCAN+rVV10": 3.87, "HSE06-D3(BJ)": 4.72}, "dipole_e_Å": 0.57, "other_bonds_since_the_reactants": "Hf88–N116 and Hf93–C113 formed"}]}, "structures": {"about": "Positions in Å of the reacting groups and the atoms that hold them, with the vacuum along +z. The minima and saddles are r²SCAN+rVV10's. The slab is periodic in its plane, so two bonded atoms may be printed a cell apart.", "the path's start": "O75 -0.31 2.57 12.33; O78 -3.04 3.54 12.64; Hf82 1.42 1.75 13.31; Hf88 1.97 5.65 13.37; Hf93 -1.16 6.89 13.59; O96 -0.01 5.10 13.59; Hf99 -1.20 3.46 13.98; O102 -2.40 1.55 14.25; O105 -2.39 5.41 14.25; O106 0.48 2.66 14.77; H109 0.99 4.11 15.70; O110 -1.29 4.01 16.15; C111 -1.49 5.14 16.66; C112 -2.80 5.40 17.34; C113 -0.52 6.20 16.65; C114 0.84 6.08 16.44; C115 1.71 7.24 16.81; N116 1.47 5.01 15.91; H117 -2.74 6.16 18.11; H118 -3.51 5.74 16.57; H119 -3.19 4.46 17.75; H120 -0.84 7.14 17.08; H121 2.74 7.11 16.45; H122 1.32 8.17 16.39; H123 1.74 7.35 17.90; H124 2.47 4.95 16.08", "the saddle": "O75 -0.31 2.53 12.35; O78 -3.04 3.54 12.64; Hf82 1.44 1.74 13.28; Hf88 1.97 5.64 13.38; Hf93 -1.16 6.89 13.59; O96 -0.03 5.09 13.53; Hf99 -1.24 3.47 13.96; O102 -2.39 1.55 14.24; O105 -2.40 5.41 14.23; O106 0.53 2.73 14.77; H109 0.99 3.76 15.39; O110 -1.36 3.93 16.09; C111 -1.46 5.06 16.64; C112 -2.74 5.38 17.34; C113 -0.43 6.04 16.63; C114 0.94 5.85 16.39; C115 1.84 6.95 16.87; N116 1.51 4.81 15.77; H117 -2.64 6.20 18.05; H118 -3.48 5.65 16.59; H119 -3.10 4.48 17.85; H120 -0.67 6.97 17.14; H121 2.88 6.77 16.58; H122 1.52 7.91 16.45; H123 1.80 7.04 17.96; H124 2.51 4.76 15.95", "the path's end": "O75 -0.28 2.57 12.37; O78 -3.01 3.53 12.63; Hf82 1.50 1.70 13.20; Hf88 1.98 5.65 13.45; Hf93 -1.15 6.91 13.61; O96 -0.01 5.09 13.56; Hf99 -1.26 3.53 13.94; O102 -2.39 1.57 14.26; O105 -2.40 5.38 14.19; O106 0.49 2.58 14.80; H109 0.83 3.11 15.53; O110 -1.07 4.16 16.04; C111 -1.34 5.32 16.47; C112 -2.64 5.50 17.19; C113 -0.49 6.46 16.36; C114 0.94 6.47 16.34; C115 1.56 7.60 17.12; N116 1.73 5.61 15.71; H117 -2.65 6.35 17.86; H118 -3.44 5.64 16.45; H119 -2.86 4.58 17.74; H120 -0.90 7.33 16.85; H121 2.64 7.48 17.20; H122 1.35 8.52 16.57; H123 1.12 7.69 18.11; H124 2.69 5.73 16.03"}, "notes_on_the_results": {"doubts": ["In the adsorbed complex, from which the barrier counts, the gas is bonded to Hf89 and Hf91 and not to the reacting site. In r²SCAN+rVV10 0.29 eV of that value is its move from there to the path's start."]}, "run_times": ["search for a molecule's low forms with the learned potential OrbMol-v2 (16 atoms): 68 s on 8 vCPUs (Intel Xeon).", "search for the step's paths with the learned potential PET-MAD and D3(BJ) (124 atoms): 4,714 s on 16 vCPUs (AMD EPYC).", "r²SCAN+rVV10 relaxation in our DFT code, with the learned potential PET-MAD choosing the steps, 9 runs (108 to 124 atoms): 40 to 184 s each on 16 vCPUs (AMD EPYC, Intel Xeon).", "r²SCAN+rVV10 single point in our DFT code, with a search for lower electronic states, 12 runs (108 to 124 atoms): 88 to 1,357 s each on 16 vCPUs (AMD EPYC, AMD EPYC 9755, Intel Xeon).", "r²SCAN+rVV10 relaxation of a molecule in our DFT code, with the learned potential PET-MAD choosing the steps (16 atoms): 58 s on 8 vCPUs (AMD EPYC).", "r²SCAN+rVV10 single point of a molecule in our DFT code, with a search for lower electronic states, 2 runs (16 atoms): 53 to 67 s each on 8 vCPUs (AMD EPYC).", "r²SCAN+rVV10 search for saddles and their ends in our DFT code, with the learned potential PET-MAD choosing the steps (124 atoms): 2,582 s on 16 vCPUs (Intel Xeon).", "rev-vdW-DF2 single point of a molecule in our DFT code, with a search for lower electronic states, 2 runs (16 atoms): 33 to 46 s each on 8 vCPUs (AMD EPYC).", "RPBE single point of a molecule in our DFT code, with a search for lower electronic states, 2 runs (16 atoms): 18 to 22 s each on 8 vCPUs (AMD EPYC, Intel Xeon).", "HSE06-D3(BJ) single point of a molecule in our DFT code, with a search for lower electronic states (16 atoms): 154 s on 8 vCPUs (Intel Xeon).", "ωB97M-V single point of a molecule in our DFT code, with a search for lower electronic states (16 atoms): 369 s on 8 vCPUs (Intel Xeon).", "rev-vdW-DF2 single point in our DFT code, with a search for lower electronic states, 3 runs (108 to 124 atoms): 42 to 111 s each on 16 vCPUs (AMD EPYC, Intel Xeon).", "RPBE single point in our DFT code, with a search for lower electronic states, 3 runs (108 to 124 atoms): 43 to 94 s each on 16 vCPUs (AMD EPYC, Intel Xeon).", "HSE06-D3(BJ) single point in our DFT code, with a search for lower electronic states, 2 runs (108 atoms): 18 to 19 s each on one H200.", "ωB97M-V single point in our DFT code, with a search for lower electronic states, 2 runs (108 atoms): 43 to 45 s each on one H200.", "rev-vdW-DF2 single points on 3 structures in our DFT code, with a search for lower electronic states (124 atoms): 1,210 s on 16 vCPUs (Intel Xeon).", "RPBE single points on 3 structures in our DFT code, with a search for lower electronic states (124 atoms): 240 s on 16 vCPUs (Intel Xeon 6975P-C).", "HSE06-D3(BJ) single points on 3 structures in our DFT code, with a search for lower electronic states (124 atoms): 78 s on one H100.", "ωB97M-V single points on 3 structures in our DFT code, with a search for lower electronic states (124 atoms): 149 s on one H100.", "r²SCAN+rVV10 force constants by finite differences in our DFT code, 4 runs (108 to 124 atoms): 457 to 1,842 s each on 16 vCPUs (AMD EPYC, AMD EPYC 9755, Intel Xeon).", "r²SCAN+rVV10 force constants by finite differences in our DFT code (16 atoms): 285 s on 8 vCPUs (AMD EPYC).", "search for low forms with the learned potential PET-MAD and D3(BJ), 3 runs (111 to 124 atoms): 981 to 2,838 s each on 16 vCPUs (AMD EPYC, Intel Xeon).", "search for low forms with the learned potential PET-MAD and D3(BJ), 2 runs (108 to 111 atoms): 1,807 to 2,414 s each on 32 vCPUs (AMD EPYC).", "HSE06-D3(BJ) single point in our DFT code, with a search for lower electronic states (124 atoms): 1,064 s on 16 vCPUs (Intel Xeon).", "ωB97M-V single point in our DFT code, with a search for lower electronic states (124 atoms): 1,932 s on 16 vCPUs (AMD EPYC).", "r²SCAN+rVV10 relaxation of a molecule in our DFT code, with the learned potential OrbMol-v2 choosing the steps (16 atoms): 30 s on 16 vCPUs (AMD EPYC).", "HSE06-D3(BJ) single point of a molecule in our DFT code, with a search for lower electronic states (16 atoms): 19 s on one H200.", "ωB97M-V single point of a molecule in our DFT code, with a search for lower electronic states (16 atoms): 20 s on one H200."]}